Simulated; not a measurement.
{"formula": "YMg2Ge2", "space_group": "I4/mmm", "property": "relaxed structure and formation energy", "method": {"name": "r²SCAN", "program": "dft", "known_error": "On alloys and other crystals with few anions or none in our tests, it missed measured formation enthalpies by 0.05 eV per atom and volumes by 1.5% on average. Its competing phases and elements may have used any of our builds. Put on one zero, their energies agreed within 0.13 meV per atom in nine of ten, but about one magnetic run in fifty ended in another state."}, "notes": ["A learned potential took the relaxation's first steps, and DFT finished it. No distortion of lower symmetry was looked for, except any that an order of spins or orbitals brings, so the crystal may be unstable against one.", "The hull is built from a list of measured and predicted phases of these elements, in the same method. Most of those were relaxed by a learned potential and then loosely by DFT, which in a few left the potential's cell as it was.", "In our tests the cohesive energies of 22 transition metals missed by 0.4 eV per atom on average, and a compound carries its elements' errors in proportion.", "The states at the Fermi level are averaged over about 0.1 eV.", "The formation energy is relative to hcp Y (ferromagnetic in r²SCAN, unlike the real metal; the moments lower that metal by about 40 meV per Y atom), hcp Mg and diamond Ge.", "Our list of phases has no other structure of this formula, so none was compared."], "values": {"formation_energy_eV_per_atom": -0.496, "energy_above_hull_meV_per_atom": 111, "cohesive_energy_eV_per_atom": 3.56, "band_gap_eV": 0.0, "states_at_fermi_level_per_eV_per_atom": 0.4, "unenhanced_sommerfeld_coefficient_mJ_per_K2_per_mol_of_atoms": 0.94, "density_g_per_cm3": 4.49, "volume_Å3_per_atom": 20.93, "magnetic_order": "none", "dimensions_of_bonding": 3, "is_polar": false, "nearest_neighbours_Å": {"Ge–Ge": 2.48, "Mg–Ge": 2.71, "Y–Ge": 3.23}, "neighbours": {"Y": "8 Ge at 3.23 Å and 8 Mg at 3.62 Å", "Mg": "4 Ge at 2.71 Å, 4 Mg at 2.98 Å and 4 Y at 3.62 Å", "Ge": "1 Ge at 2.48 Å, 4 Mg at 2.71 Å and 4 Y at 3.23 Å"}, "lowest_mixture_of_other_formulas": [{"formula": "Mg2Ge", "space_group": "Fm-3m", "share_of_atoms": 0.5, "formation_energy_eV_per_atom": -0.351, "structure_is_from": "the Materials Project"}, {"formula": "Y2MgGe2", "space_group": "P4/mbm", "share_of_atoms": 0.333, "formation_energy_eV_per_atom": -0.88, "structure_is_from": "the Materials Project"}, {"formula": "Y2Ge3", "space_group": "Fmmm", "share_of_atoms": 0.167, "formation_energy_eV_per_atom": -0.826, "structure_is_from": "our own calculations"}], "energy_above_that_mixture_meV_per_atom": 111}, "structure": {"cell": {"a": 4.221, "c": 11.748}, "sites": [["Y", "2a", 0, 0, 0], ["Mg", "4d", 0, 0.5, 0.25], ["Ge", "4e", 0, 0, 0.3944]], "relaxed_in": "r²SCAN", "before_relaxation": {"source": "a calculated one from the Alexandria database", "space_group": "I4/mmm", "cell": {"a": 4.233, "c": 11.892}, "sites": [["Y", "2a", 0, 0, 0], ["Mg", "4d", 0, 0.5, 0.25], ["Ge", "4e", 0, 0, 0.3947]]}}, "notes_on_the_results": {"notes": ["No lower state came from starting with parallel or opposed spins."]}, "run_times": {"relaxation_and_ground_state": ["The learned potential PET-MAD, first guess at the structure, which DFT may not use (5 atoms): 8 s on 4 vCPUs (AMD EPYC).", "r²SCAN single point, 7 runs: from 7 s (5 atoms, 288 k-points, light settings) to 21 s (10 atoms, 144 k-points, spin-polarised, light settings) on 4 vCPUs (Intel Xeon), summing to 88 s.", "r²SCAN single point (10 atoms, 144 k-points, spin-polarised, light settings): 5 s on 16 vCPUs (AMD EPYC).", "r²SCAN relaxation (5 atoms, 400 k-points, 3 steps): 13 s on 4 vCPUs (Intel Xeon).", "r²SCAN single point with band energies (5 atoms, 512 k-points, bands at 184 k-points): 15 s on 4 vCPUs (Intel Xeon).", "Together these used 9.6 vCPU-minutes."]}}